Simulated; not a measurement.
{"material": "amorphous P₁O₂.₁₄N₀.₂₄ on monolayer WS₂", "family": "amorphous insulators on monolayer channels", "design": {"channel": "WS2", "host": "P", "guest": null, "share": 0.1, "nitrogen": 0.1}, "what": "one periodic stack of amorphous P₁O₂.₁₄N₀.₂₄ and monolayer WS₂, with two interfaces", "formula": "W12H8N9O83P37S24", "method": "A stack is periodic, with one perfect trigonal prismatic sheet of 12 formula units between the two faces of a film of the insulator. The film was melted and quenched alone by the learned potential PET-MAD, with every mass set to 25 u, and four hydrogens on each face, which extra anions balance (two H₂O in an oxide). Restraints kept it within 21 Å, the anions apart, and each hydrogen on an anion near its face. That potential, with D3's dispersion, laid the sheet on the film and set the stack's height. Then r²SCAN+rVV10 relaxed its atoms for up to about eight steps at Γ, and r²SCAN at one other k-point lined up the sheet and the film's middle by the potentials at their atoms. The insulator's edges are medians over 4 cells of the glass alone, which PET-MAD quenched and r²SCAN relaxed. They are from PBE0 with 1/ε∞ of exact exchange, in one snapshot of PET-MAD's zero-point and 300 K vibrations. The sheet is cut from the 2H crystal, as r²SCAN+rVV10 relaxes that. Its edges are the free sheet's in HSE06, each moved as spin–orbit coupling moves r²SCAN's. The code is our DFT code, but for the crystal, the spin–orbit shifts and the glass's ε∞, which are VASP's.", "check_against_measurements": {"summary": "This method failed its check, against 20 barriers for holes by photoemission on MoS₂ and WS₂ of one or more layers. A change of insulator was 1.31 eV off (root mean square), where 0.5 was allowed and predicting no change gives 1.28. The values were 1.0 eV off, and the worst, one each of TiO₂ and ZnO, 2.5 eV. Three changes of channel on silica were 0.95 eV off, against 0.57. Six conduction edges by internal photoemission were from 0.4 eV too low to 1.4 eV too high. These figures are from before hydrogen was tethered to the anions in the melt. The channel's gap, which the barrier for electrons subtracts, is unchecked, as are the density, the permittivity and the bonds.", "properties": {}}, "caveats": ["The barriers rest on the dipoles of the film's faces, which the potential and the assumed amount of hydrogen set, and the standard errors leave that out. The potential feels no long-range field, and nothing keeps a film unpolarised. So a stack's barriers are for the film's middle, between faces whose own can differ by 2 eV. An insulator that is grown on a sheet may meet it quite differently, and its screening of the sheet's gap isn't included.", "A stack has a gap if r²SCAN gives it over 0.3 eV at its one k-point. The others are averaged in, and the mean is unsound if they are the majority.", "By our own rule, a cell is partly crystallised if its cations' strongest Bragg peak is over half a perfect crystal's. Glassy ones have 0.15 to 0.4 of it, and some lie between.", "The hybrid's gaps of these glasses can miss those of real films by about 2 eV either way. Silica's is 9.9 eV against a measured 8.9 (Afanas'ev and Stesmans, 2000).", "The quick quench leaves defects in some films, such as molecules of water, or silicon with under four anions."], "this_stack": {"electron_barrier_ev": null, "hole_barrier_ev": null, "r2scan_gap_at_one_k_point_ev": 0.031}, "mean_of_all_stacks": {"electron_barrier_ev": null, "hole_barrier_ev": null, "percent_with_a_gap": 43.75}, "partly_crystallised": false, "strongest_bragg_peak_of_the_cations": 0.239, "closest_pair_across_without_hydrogen": {"atoms": "S–O", "angstrom": 2.77}, "hydrogens_on_no_anion": 0, "oxygens_with_two_or_more_hydrogens": 0, "quench_ps": 15.0, "structure_from_learned_potential": {"lattice_angstrom": [[10.97, 0.0, 0.0], [-5.485, 9.5, 0.0], [0.0, 0.0, 28.088]], "sites_fractional": [["W", 0.175, 0.668, 0.0566], ["S", 0.8405, 0.3356, 0.0003], ["S", 0.8404, 0.3345, 0.1115], ["W", 0.3404, 0.0012, 0.0558], ["S", 0.0081, 0.6663, 0.0017], ["S", 0.0077, 0.6688, 0.1121], ["W", 0.174, 0.1679, 0.0556], ["S", 0.8422, 0.8358, 0.9996], ["S", 0.8399, 0.8354, 0.1107], ["W", 0.3411, 0.5016, 0.0558], ["S", 0.0076, 0.1682, 0.9996], ["S", 0.0074, 0.1686, 0.1108], ["W", 0.5077, 0.8351, 0.0556], ["S", 0.1746, 0.5025, 0.0003], ["S", 0.1742, 0.501, 0.1118], ["W", 0.5084, 0.3351, 0.0559], ["S", 0.1737, 0.0005, 0.0003], ["S", 0.1737, 0.0016, 0.1115], ["W", 0.6744, 0.6691, 0.055], ["S", 0.3419, 0.3345, 0.0002], ["S", 0.3416, 0.3346, 0.1113], ["W", 0.8409, 0.0017, 0.0554], ["S", 0.5071, 0.6684, 0.9995], ["S", 0.5084, 0.669, 0.1111], ["W", 0.6742, 0.1683, 0.0558], ["S", 0.3398, 0.8345, 0.0003], ["S", 0.3422, 0.836, 0.1116], ["W", 0.8408, 0.5012, 0.0564], ["S", 0.5075, 0.1679, 0.0004], ["S", 0.507, 0.1675, 0.1112], ["W", 0.0073, 0.8347, 0.056], ["S", 0.6755, 0.5014, 0.9999], ["S", 0.6745, 0.5038, 0.111], ["W", 0.0076, 0.3349, 0.0556], ["S", 0.6743, 0.0024, 0.9999], ["S", 0.675, 0.0021, 0.1114], ["P", 0.567, 0.4867, 0.4097], ["P", 0.3215, 0.1828, 0.5346], ["O", 0.5619, 0.1402, 0.8378], ["O", 0.4184, 0.6664, 0.3575], ["O", 0.8936, 0.4092, 0.4158], ["O", 0.4073, 0.0944, 0.3588], ["O", 0.5376, 0.0802, 0.5138], ["O", 0.8247, 0.5428, 0.5927], ["P", 0.0479, 0.7447, 0.8808], ["P", 0.0479, 0.0717, 0.3177], ["O", 0.1319, 0.4089, 0.6364], ["N", 0.9661, 0.3313, 0.2189], ["O", 0.3225, 0.4549, 0.3031], ["P", 0.341, 0.7086, 0.7225], ["O", 0.4347, 0.4035, 0.4423], ["O", 0.7851, 0.6408, 0.6701], ["O", 0.0022, 0.7996, 0.9197], ["P", 0.9417, 0.5075, 0.5813], ["O", 0.3633, 0.1469, 0.4827], ["O", 0.3595, 0.5922, 0.4587], ["O", 0.5349, 0.3242, 0.7382], ["O", 0.1199, 0.5708, 0.2633], ["O", 0.33, 0.3925, 0.6805], ["O", 0.9825, 0.8309, 0.203], ["O", 0.6068, 0.2988, 0.8957], ["O", 0.2552, 0.6422, 0.6755], ["O", 0.2363, 0.7404, 0.7538], ["O", 0.9305, 0.0382, 0.204], ["O", 0.0225, 0.627, 0.361], ["P", 0.2488, 0.3579, 0.6366], ["O", 0.9331, 0.0673, 0.3443], ["O", 0.3088, 0.0376, 0.5535], ["O", 0.3574, 0.0709, 0.8997], ["N", 0.2064, 0.773, 0.8824], ["P", 0.7064, 0.4259, 0.2365], ["O", 0.3844, 0.2701, 0.2706], ["O", 0.6022, 0.5404, 0.6046], ["P", 0.7335, 0.261, 0.3054], ["O", 0.3709, 0.6043, 0.8408], ["P", 0.9522, 0.7402, 0.7831], ["O", 0.6732, 0.5494, 0.2383], ["O", 0.3973, 0.1712, 0.6615], ["O", 0.1922, 0.8788, 0.3887], ["O", 0.5161, 0.4922, 0.3572], ["O", 0.9659, 0.9758, 0.5744], ["N", 0.2261, 0.8986, 0.2985], ["P", 0.6938, 0.7004, 0.8192], ["O", 0.4177, 0.2687, 0.8389], ["N", 0.2318, 0.32, 0.8764], ["O", 0.0677, 0.825, 0.7458], ["O", 0.554, 0.1233, 0.696], ["O", 0.5593, 0.6249, 0.7818], ["O", 0.9335, 0.7691, 0.4133], ["P", 0.4785, 0.4679, 0.5687], ["P", 0.2687, 0.2649, 0.8272], ["O", 0.1646, 0.0611, 0.3463], ["O", 0.874, 0.504, 0.2355], ["P", 0.2642, 0.9888, 0.3458], ["N", 0.5192, 0.5603, 0.5229], ["O", 0.0901, 0.6575, 0.4378], ["O", 0.2038, 0.8268, 0.2112], ["O", 0.3283, 0.579, 0.7503], ["O", 0.7049, 0.2447, 0.3601], ["O", 0.4013, 0.8226, 0.2568], ["O", 0.1321, 0.2204, 0.2898], ["P", 0.2853, 0.3214, 0.2707], ["O", 0.0187, 0.8049, 0.8318], ["P", 0.6693, 0.2268, 0.5002], ["O", 0.0069, 0.5496, 0.5349], ["P", 0.0633, 0.1257, 0.5757], ["P", 0.1006, 0.5109, 0.6656], ["O", 0.6713, 0.3589, 0.2887], ["O", 0.0481, 0.5752, 0.6255], ["O", 0.9937, 0.2203, 0.557], ["O", 0.9298, 0.5871, 0.783], ["O", 0.0477, 0.4534, 0.8178], ["O", 0.7898, 0.211, 0.8922], ["O", 0.6877, 0.1339, 0.2781], ["P", 0.7154, 0.676, 0.2762], ["P", 0.4014, 0.5576, 0.7957], ["O", 0.1598, 0.1319, 0.8084], ["N", 0.4363, 0.3082, 0.5611], ["N", 0.6726, 0.4339, 0.4047], ["N", 0.6544, 0.3662, 0.6522], ["O", 0.4095, 0.9517, 0.6251], ["O", 0.3361, 0.3934, 0.791], ["O", 0.3074, 0.8791, 0.4817], ["O", 0.2813, 0.9392, 0.7002], ["P", 0.8453, 0.1996, 0.5695], ["O", 0.6373, 0.3292, 0.1974], ["O", 0.7684, 0.8081, 0.2437], ["O", 0.1745, 0.167, 0.528], ["O", 0.9556, 0.5778, 0.8717], ["O", 0.802, 0.6762, 0.3151], ["P", 0.3722, 0.014, 0.5049], ["P", 0.4529, 0.577, 0.3301], ["O", 0.7103, 0.8318, 0.8376], ["P", 0.4623, 0.1806, 0.8691], ["P", 0.466, 0.5566, 0.4717], ["O", 0.0119, 0.9609, 0.2771], ["O", 0.8217, 0.7469, 0.7731], ["O", 0.3473, 0.4652, 0.5937], ["P", 0.9405, 0.4917, 0.824], ["O", 0.746, 0.0784, 0.5965], ["O", 0.2575, 0.3698, 0.2208], ["O", 0.3034, 0.9752, 0.7922], ["P", 0.9308, 0.9182, 0.2268], ["P", 0.4152, 0.0363, 0.6653], ["O", 0.7065, 0.591, 0.8454], ["O", 0.6758, 0.3568, 0.5143], ["O", 0.5635, 0.6508, 0.2884], ["P", 0.7341, 0.3364, 0.4065], ["P", 0.0599, 0.5336, 0.3993], ["O", 0.899, 0.3727, 0.3036], ["P", 0.2371, 0.8859, 0.7514], ["P", 0.5472, 0.2731, 0.6915], ["P", 0.7025, 0.2518, 0.8656], ["N", 0.1636, 0.2025, 0.6182], ["P", 0.0477, 0.7449, 0.4014], ["P", 0.7181, 0.5237, 0.6369], ["O", 0.8727, 0.3426, 0.5927], ["O", 0.7825, 0.369, 0.8264], ["O", 0.6689, 0.2116, 0.4431], ["P", 0.9795, 0.4519, 0.2549], ["P", 0.2799, 0.842, 0.2586], ["O", 0.4786, 0.8305, 0.7156], ["O", 0.7948, 0.2066, 0.5155], ["O", 0.6116, 0.6296, 0.4354], ["O", 0.0118, 0.4567, 0.7074], ["H", 0.0571, 0.3334, 0.2108], ["H", 0.2987, 0.3451, 0.1944], ["H", 0.8846, 0.2312, 0.2222], ["H", 0.1112, 0.8324, 0.211], ["H", 0.1265, 0.2729, 0.8816], ["H", 0.2383, 0.7171, 0.8623], ["H", 0.2777, 0.4269, 0.8785], ["H", 0.2809, 0.8761, 0.8871]]}, "structure_after_r2scan": {"lattice_angstrom": [[10.97, 0.0, 0.0], [-5.485, 9.5, 0.0], [0.0, 0.0, 28.088]], "sites_fractional": [["W", 0.1742, 0.6762, 0.058], ["S", 0.8389, 0.3412, 0.0016], ["S", 0.8393, 0.3406, 0.1128], ["W", 0.3356, 0.0071, 0.0569], ["S", 0.0057, 0.6723, 0.003], ["S", 0.0041, 0.6725, 0.1133], ["W", 0.1723, 0.1744, 0.0568], ["S", 0.8387, 0.8421, 0.0019], ["S", 0.8373, 0.8408, 0.1129], ["W", 0.3369, 0.5078, 0.0569], ["S", 0.0044, 0.1729, 0.0012], ["S", 0.0052, 0.1733, 0.1128], ["W", 0.5053, 0.8395, 0.0571], ["S", 0.1711, 0.5081, 0.0015], ["S", 0.1716, 0.507, 0.113], ["W", 0.5063, 0.3392, 0.0567], ["S", 0.1689, 0.0054, 0.0013], ["S", 0.1704, 0.0071, 0.1131], ["W", 0.6732, 0.6759, 0.0568], ["S", 0.339, 0.3409, 0.0013], ["S", 0.3396, 0.3409, 0.112], ["W", 0.836, 0.0071, 0.0574], ["S", 0.5049, 0.6738, 0.0012], ["S", 0.505, 0.6735, 0.1128], ["W", 0.6729, 0.1754, 0.0572], ["S", 0.3386, 0.8409, 0.0015], ["S", 0.3405, 0.8428, 0.1129], ["W", 0.8363, 0.5066, 0.0575], ["S", 0.5047, 0.1726, 0.0012], ["S", 0.5037, 0.1726, 0.1124], ["W", 0.0039, 0.8382, 0.0576], ["S", 0.6725, 0.5079, 0.001], ["S", 0.6707, 0.5078, 0.1126], ["W", 0.0054, 0.3387, 0.0571], ["S", 0.6712, 0.0076, 0.0014], ["S", 0.6709, 0.0074, 0.1133], ["P", 0.5511, 0.4649, 0.4121], ["P", 0.3417, 0.185, 0.5362], ["O", 0.549, 0.1365, 0.8384], ["O", 0.3914, 0.639, 0.3574], ["O", 0.887, 0.4332, 0.4197], ["O", 0.4351, 0.0733, 0.3363], ["O", 0.5503, 0.069, 0.5137], ["O", 0.8322, 0.5342, 0.5884], ["P", 0.0112, 0.7397, 0.8836], ["P", 0.0744, 0.0718, 0.3154], ["O", 0.1499, 0.4189, 0.6322], ["N", 0.0107, 0.3646, 0.2219], ["O", 0.2957, 0.4185, 0.3064], ["P", 0.3277, 0.7155, 0.7228], ["O", 0.4278, 0.4039, 0.4494], ["O", 0.8201, 0.6461, 0.6673], ["O", 0.9537, 0.7839, 0.922], ["P", 0.9516, 0.4997, 0.5769], ["O", 0.38, 0.1456, 0.4842], ["O", 0.3956, 0.6229, 0.4653], ["O", 0.5627, 0.3565, 0.7388], ["O", 0.1306, 0.5963, 0.2696], ["O", 0.3452, 0.4138, 0.6815], ["O", 0.9534, 0.8112, 0.2087], ["O", 0.5891, 0.305, 0.8919], ["O", 0.2647, 0.6499, 0.6726], ["O", 0.2059, 0.7411, 0.7439], ["O", 0.9074, 0.0217, 0.2118], ["O", 0.0347, 0.6266, 0.3598], ["P", 0.2677, 0.371, 0.6367], ["O", 0.005, 0.1195, 0.3482], ["O", 0.3318, 0.0421, 0.5563], ["O", 0.3423, 0.0757, 0.8998], ["N", 0.17, 0.7695, 0.8891], ["P", 0.714, 0.4205, 0.2378], ["O", 0.4186, 0.2949, 0.266], ["O", 0.6174, 0.5391, 0.6087], ["P", 0.7555, 0.2616, 0.3067], ["O", 0.3469, 0.5866, 0.843], ["P", 0.9337, 0.7528, 0.7846], ["O", 0.6759, 0.5396, 0.2401], ["O", 0.4188, 0.1973, 0.6639], ["O", 0.2319, 0.8759, 0.3794], ["O", 0.4883, 0.4645, 0.3614], ["O", 0.9913, 0.9776, 0.5812], ["N", 0.2185, 0.8662, 0.2882], ["P", 0.6746, 0.7109, 0.819], ["O", 0.4011, 0.258, 0.8323], ["N", 0.1869, 0.2794, 0.8618], ["O", 0.0549, 0.8423, 0.7495], ["O", 0.5572, 0.1349, 0.7037], ["O", 0.5419, 0.6412, 0.7812], ["O", 0.9793, 0.8121, 0.4006], ["P", 0.4994, 0.4729, 0.5693], ["P", 0.257, 0.2546, 0.8142], ["O", 0.1957, 0.0527, 0.336], ["O", 0.8843, 0.5086, 0.2381], ["P", 0.2862, 0.97, 0.331], ["N", 0.5525, 0.5713, 0.5251], ["O", 0.1, 0.6743, 0.4364], ["O", 0.1572, 0.7681, 0.2044], ["O", 0.3063, 0.5853, 0.7527], ["O", 0.7294, 0.246, 0.3613], ["O", 0.3741, 0.7787, 0.2397], ["O", 0.1496, 0.1844, 0.2722], ["P", 0.2986, 0.317, 0.2661], ["O", 0.9935, 0.8094, 0.8348], ["P", 0.6842, 0.2142, 0.5001], ["O", 0.0093, 0.5342, 0.5294], ["P", 0.0853, 0.1285, 0.5791], ["P", 0.1127, 0.5175, 0.6609], ["O", 0.6833, 0.3493, 0.2892], ["O", 0.0617, 0.5788, 0.619], ["O", 0.0096, 0.2154, 0.559], ["O", 0.9064, 0.598, 0.7822], ["O", 0.0336, 0.4725, 0.815], ["O", 0.7823, 0.2304, 0.8917], ["O", 0.7288, 0.1402, 0.2789], ["P", 0.6938, 0.6522, 0.281], ["P", 0.3838, 0.5587, 0.7958], ["O", 0.1681, 0.1312, 0.7857], ["N", 0.4577, 0.3138, 0.5612], ["N", 0.6343, 0.3878, 0.4056], ["N", 0.6845, 0.3751, 0.6562], ["O", 0.3935, 0.9519, 0.6374], ["O", 0.3354, 0.3993, 0.786], ["O", 0.312, 0.8739, 0.4852], ["O", 0.2823, 0.9847, 0.7117], ["P", 0.8596, 0.192, 0.5707], ["O", 0.6574, 0.3282, 0.1971], ["O", 0.7441, 0.7897, 0.2521], ["O", 0.193, 0.1664, 0.5312], ["O", 0.9242, 0.5756, 0.8708], ["O", 0.7692, 0.646, 0.3224], ["P", 0.3851, 0.0107, 0.5067], ["P", 0.4263, 0.5464, 0.3321], ["O", 0.6928, 0.8411, 0.8391], ["P", 0.4456, 0.1787, 0.8672], ["P", 0.4885, 0.5678, 0.4753], ["O", 0.9813, 0.9351, 0.2859], ["O", 0.8057, 0.7637, 0.7735], ["O", 0.3684, 0.4721, 0.5931], ["P", 0.9186, 0.4994, 0.8218], ["O", 0.7624, 0.0742, 0.5993], ["O", 0.2815, 0.3888, 0.2196], ["O", 0.2821, 0.9443, 0.8021], ["P", 0.9064, 0.8999, 0.234], ["P", 0.4129, 0.0506, 0.6745], ["O", 0.6851, 0.5975, 0.8433], ["O", 0.6912, 0.3443, 0.5144], ["O", 0.5344, 0.6107, 0.2892], ["P", 0.7336, 0.3283, 0.4081], ["P", 0.0608, 0.5376, 0.4029], ["O", 0.9202, 0.3853, 0.3056], ["P", 0.2204, 0.8892, 0.7559], ["P", 0.5665, 0.2887, 0.6945], ["P", 0.6883, 0.2586, 0.8636], ["N", 0.1866, 0.2128, 0.6208], ["P", 0.0778, 0.7622, 0.3944], ["P", 0.7418, 0.528, 0.6345], ["O", 0.8854, 0.3379, 0.5917], ["O", 0.7632, 0.3707, 0.8221], ["O", 0.6873, 0.2002, 0.4433], ["P", 0.9942, 0.4678, 0.2583], ["P", 0.2433, 0.7778, 0.2499], ["O", 0.4647, 0.8413, 0.7229], ["O", 0.808, 0.1917, 0.5164], ["O", 0.6207, 0.6162, 0.4345], ["O", 0.0187, 0.4604, 0.7013], ["H", 0.11, 0.3858, 0.2143], ["H", 0.3237, 0.3719, 0.1917], ["H", 0.9383, 0.2597, 0.222], ["H", 0.0785, 0.7932, 0.2087], ["H", 0.0804, 0.22, 0.8626], ["H", 0.2022, 0.7131, 0.8693], ["H", 0.2211, 0.3826, 0.8694], ["H", 0.2446, 0.8735, 0.8918]]}, "definitions": "The barrier for holes is the channel's valence edge less the insulator's, and that for electrons is the insulator's conduction edge less the channel's. By our own rule, the glass's valence edge passes over one filled level for every 20 anions, which in oxides usually puts it 0.2 to 0.7 eV under the highest, and with nitrogen can put it further. Its conduction edge passes over up to as many empty levels that are spread over fewer than ten atoms.", "notes_on_the_results": {"why_null": "Most of this design's stacks have no gap, so charge can cross their interfaces and pin the line-up. The mean barriers are left null, as are those of each stack with no gap."}, "run_times": ["r²SCAN and HSE06 on the channel in our DFT code, 2 runs (3 to 12 atoms): 22 to 28 s each on 16 vCPUs (AMD EPYC, Intel Xeon).", "melt, quench and vibrations of the glass with PET-MAD, 6 runs (115 atoms): 1,892 to 2,780 s each on 4 vCPUs (AMD EPYC).", "r²SCAN relaxation of the glass in our DFT code, 4 runs (115 atoms): 360 to 850 s each on 16 vCPUs (AMD EPYC, Intel Xeon).", "levels of the glass in our DFT code, once with HSE06 and twice with dielectric-dependent PBE0, 4 runs (115 atoms): 270 to 405 s each on 16 vCPUs (AMD EPYC).", "r²SCAN relaxation of the glass in our DFT code, with no result, 2 runs: 661 to 1,967 s each on 16 vCPUs (AMD EPYC).", "melt and quench of the film with PET-MAD, 16 runs (137 atoms): 954 to 2,561 s each on 4 vCPUs (AMD EPYC, Intel Xeon).", "relaxation of the sheet on the film with PET-MAD and D3, 16 runs (173 atoms): 258 to 877 s each on 4 vCPUs (AMD EPYC, Intel Xeon).", "r²SCAN+rVV10 relaxation of the stack in our DFT code, 16 runs (173 atoms): 67 to 237 s each on 16 vCPUs (AMD EPYC, Intel Xeon)."]}